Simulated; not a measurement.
{"formula": "CuGaTeS", "space_group": "I2_12_12_1", "property": "band gap under pressure", "method": {"name": "r²SCAN, from cells of slightly less and more volume with the shape and atoms relaxed, at 0 K", "program": "dft", "known_error": "In our tests of r²SCAN on nine mostly stiff crystals without moments, the gap's dE/d ln V was on average 1.0 eV from the measured one and its dE/dP 7 meV per GPa, though a soft crystal's error per GPa can be many times that."}, "notes": ["The slopes leave out spin–orbit coupling, which can change them.", "The remaining notes are on the crystal's structure and ground state.", "r²SCAN puts Cu's and Ag's filled d levels too high, so such a compound's gap is typically 0.6 to 1.1 eV too narrow, and can close."], "values": {"gap_slope_with_pressure_meV_per_GPa": 46.7, "gap_slope_with_log_volume_eV": -3.11, "least_direct_gap_slope_with_log_volume_eV": -3.11, "hydrostatic_bulk_modulus_GPa": 66.5}, "structure": {"cell": {"a": 5.652, "b": 5.713, "c": 11.261}, "sites": [["Cu", "4c", 0, 0.25, 0.0992], ["Ga", "4c", 0, 0.25, 0.6142], ["Te", "4a", 0.2303, 0, 0.25], ["S", "4b", 0.25, 0.5079, 0]], "relaxed_in": "r²SCAN", "starting_structure": "a calculated one from the Open Quantum Materials Database"}, "ground_state": {"method": "r²SCAN", "program": "dft", "energy_above_hull_meV_per_atom": 66, "band_gap_eV": 0.68, "band_gap_with_spin_orbit_eV": 0.59, "magnetic_order": "none"}, "notes_on_the_results": {"notes": ["With 2% less and more volume (steps of 0.02 in ln V), and the shape and atoms relaxed, the pressure changes by +1.39 and −1.27 GPa, which is a bulk modulus of 66.5 GPa. Each 1% of volume changes a by 0.34%, b by 0.33% and c by 0.33%.", "The r²SCAN gap changes by +61 meV when squeezed and by −64 meV when stretched, so dE/d ln V is −3.11 eV and dE/dP is 46.7 meV per GPa.", "The gap stays direct, so the least direct gap has nearly the same slope."]}, "run_times": {"this_property": ["r²SCAN relaxation in a fixed cell, 6 runs (8 atoms, 200 k-points): from 11 s (3 steps) to 17 s (4 steps) on 16 vCPUs (AMD EPYC), summing to 83 s.", "r²SCAN single point with band energies, 3 runs (8 atoms, 128 k-points, bands at 35 k-points): 19 to 22 s each on 4 vCPUs (AMD EPYC), summing to 63 s.", "Together these used 26 vCPU-minutes."]}}